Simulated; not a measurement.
{"formula": "La3SnO6", "space_group": "Cmc2_1", "property": "orbital make-up of the electronic states", "method": {"name": "r²SCAN, with Löwdin's projections of the states", "program": "our DFT code", "known_error": "In our tests on 61 crystals, our DFT code and VASP agreed within 0.05 eV on a centre and 1 point on a share nine times in ten, but another choice of orbitals often changes a share by 10 to 60% of itself, and typically moves a centre by 0.1 eV, or by 0.3 for an early metal's d and 0.7 for a metal's p."}, "notes": ["Our DFT code projects the states on free atoms' orbitals, made orthogonal by Löwdin's method, and our own script averages over energy, so counts and shares are approximate.", "A shell's centre is the mean energy of the middle 80% of its filled states, over all its element's atoms, and its marks are the means around their 10% and 90% points. Its count includes its share of the bonds, so a formally empty shell has one too.", "What a shell has below the lowest energy that is counted, as in the 2s bands of N, O and F, is left out, so its count can be short.", "Energies are from the Fermi level, and states are counted down to −12 eV, or −17 for Sn 5s. A shell may have gaps between its marks, so its centre is a mean and needn't be a level. Weight in a distant band can pull a mark far out, and the centre too.", "Densities of states are of both spins, and are converged to about 5%, except beside narrow peaks and in dips. Those at the Fermi level are averaged over about 0.1 eV, so beside a steep edge they take in its tail.", "The rest of the states lies in shells that aren't named, such as most elements' outer s, or in no orbital, as between the atoms. Most metals' empty p shells aren't projected on, so their neighbours' counts and shares take in part of that weight.", "The d shell of La is wide enough to take in part of the neighbours' states, so its weight in the filled states and at the Fermi level can be too high.", "The f shell of La is empty in the free atom, so its count is mixed in from other states, and its weight in the filled states and at the Fermi level depends much on the projection.", "These states are calculated without spin–orbit coupling, which would split Sn 5p."], "caution": "The crystal's structure or ground state is in some doubt; see the notes after the results.", "structure": {"cell": {"a": 9.49, "b": 11.815, "c": 5.884}, "sites": [["La", "4a", 0, 0.1029, 0], ["La", "8b", 0.1983, 0.3914, 0.0483], ["Sn", "4a", 0, 0.335, 0.5611], ["O", "4a", 0, 0.273, 0.2232], ["O", "4a", 0, 0.4793, 0.7962], ["O", "8b", 0.1515, 0.2461, 0.7365], ["O", "8b", 0.1596, 0.0117, 0.2748]], "relaxed_in": "r²SCAN", "starting_structure": "a calculated one from the Alexandria database"}, "values": {"filled_shells": {"La 5d": {"electrons_per_atom": 1.1, "centre_eV": -4.66, "lower_mark_eV": -6.0, "upper_mark_eV": -3.6}, "La 4f": {"electrons_per_atom": 0.2, "centre_eV": -3.81, "lower_mark_eV": -5.1, "upper_mark_eV": -2.9}, "Sn 5s": {"electrons_per_atom": 1.1, "centre_eV": -6.63, "lower_mark_eV": -8.8, "upper_mark_eV": -0.5}, "Sn 5p": {"electrons_per_atom": 1.1, "centre_eV": -5.41, "lower_mark_eV": -6.1, "upper_mark_eV": -2.6}, "O 2p": {"electrons_per_atom": 4.8, "centre_eV": -4.23, "lower_mark_eV": -5.8, "upper_mark_eV": -3.3}}, "states_at_the_fermi_level_per_eV_per_atom": 0.078, "mean_states_per_eV_per_atom_in_ranges_from_the_fermi_level": {"−1.5 to 0 eV": 0.067, "−0.3 to 0 eV": 0.075, "0 to 0.3 eV": 0.076, "0 to 1.5 eV": 0.13}, "shares_at_the_fermi_level_percent": {"O 2p": 39, "Sn 5s": 31, "La 5d": 10, "Sn 5p": 8, "La 4f": 3, "the rest": 9}, "states_at_the_fermi_level_per_eV_per_atom_of_its_element": {"La 5d": 0.027, "La 4f": 0.009, "Sn 5s": 0.24, "Sn 5p": 0.058, "O 2p": 0.05}}, "ground_state": {"method": "r²SCAN", "program": "our DFT code", "energy_above_hull_meV_per_atom": 118, "magnetic_order": "none"}, "notes_on_the_results": {"notes": ["Within 1.5 eV of the Fermi level the density of states, per eV and atom and averaged over about 0.1 eV, is highest (0.30) at +1.35 eV. Unaveraged, it is under 0.002, as in a gap or a very light band, from about −2.92 to −1.22 eV.", "The remaining notes are on the crystal's structure and ground state.", "The ground state's bands, in r²SCAN, touch or overlap only slightly, and that functional can close a real gap."]}, "run_times": {"this_property": ["Our DFT code, r²SCAN single point with density of states (20 atoms, 150 k-points, 891-point k-mesh for the density of states): 75 s on 16 vCPUs (AMD EPYC)."]}}